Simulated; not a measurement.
{"formula": "LiTlNd2Mo4O16", "space_group": "C2/c", "property": "point defect", "of": {"defect": "O vacancy", "site": ["O", "8f", 0.235, 0.1561, 0.8651]}, "method": {"name": "r²SCAN supercell at one k-point, searched from several starting structures in PBEsol, corrected for its size, and set against HSE06's band edges", "program": "VASP 6.6.1, with our DFT code for the band edges and the permittivity, and pydefect 0.10.1 for the correction", "known_error": "Seven anion vacancies' levels were 0.6 eV from measured ones on average; formation energies were 0.5 eV off for Schottky and Frenkel pairs, nearly all in halides, and a like calculation of neutral oxygen vacancies was 0.8 eV off."}, "notes": ["The remaining notes are on the crystal's structure and ground state.", "Nd is calculated as trivalent, with its 4f electrons held in the core, so their moment and levels are left out. Its PAW file is pslibrary's, regenerated with an added f projector that was set by agreement with VASP.", "The gap in r²SCAN is usually too narrow, but the 4f levels that are left out, above all Pr's and Tb's, can really lie inside a wide gap, and make the real one narrower still.", "The ground state's values with spin–orbit coupling are our DFT code's without it, plus the changes that VASP finds in r²SCAN, since our DFT code can't add it with our PAW files that hold 4f electrons in the core."], "caution": "Some of these results are doubtful; see the notes after them.", "values": {"host_band_gap_eV": 3.81, "stable_charges": [2, 1, 0, -1], "transition_levels": [{"charges": "+2/+1", "above_valence_band_eV": 1.91, "below_conduction_band_eV": 1.9}, {"charges": "+1/0", "above_valence_band_eV": 2.77, "below_conduction_band_eV": 1.04}, {"charges": "0/-1", "above_valence_band_eV": 3.21, "below_conduction_band_eV": 0.61}], "formation_energy_with_fermi_level_at_valence_band_top_eV": {"+2": -3.05, "+1": -1.14, "0": 1.64, "-1": 4.84}, "formation_energy_with_fermi_level_in_mid_gap_eV": 0.76, "growth_for_these_energies": {"favours_the_defect": "most", "chemical_potentials_from_elements_at_0_K_eV": {"O": -2.71}, "in_equilibrium_with": ["solid Li₂MoO₄ from the Materials Project", "solid TlNdMo₂O₈ from the Materials Project", "solid MoO₂ from the Materials Project", "solid Nd₂MoO₆ from the Materials Project"]}, "opposite_growth": {"chemical_potentials_from_elements_at_0_K_eV": {"O": -1.1}, "in_equilibrium_with": ["O₂ gas at 1000 K and 1 bar"], "adds_to_formation_energy_eV": 1.6}, "unpaired_electrons": {"+2": 0, "+1": 1, "0": 0, "-1": 1}, "capture_of_a_carrier": {"charge_before": 1, "captures": "hole", "zero_phonon_line_eV": 1.91, "relaxation_energy_eV": 0.98, "mean_phonon_energy_meV": 71, "huang_rhys_factor": null, "classical_barrier_to_nonradiative_capture_eV": 0.22, "emission_peak_if_radiative_eV": 0.93, "emission_width_at_300_K_eV": 0.66}}, "structure": {"cell": {"a": 5.331, "b": 12.956, "c": 19.656, "beta": 93.43}, "sites": [["Li", "4e", 0, 0.1848, 0.25], ["Tl", "4e", 0, 0.4649, 0.25], ["Nd", "8f", -0.0001, 0.3536, 0.0337], ["Mo", "8f", 0.0127, 0.2474, 0.6495], ["Mo", "8f", 0.0168, 0.0621, 0.0929], ["O", "8f", 0.1024, 0.0936, 0.3298], ["O", "8f", 0.1263, 0.3635, 0.8296], ["O", "8f", 0.1509, 0.1658, 0.0431], ["O", "8f", 0.1704, 0.2611, 0.5694], ["O", "8f", 0.2222, 0.044, 0.6022], ["O", "8f", 0.231, 0.2119, 0.715], ["O", "8f", 0.235, 0.1561, 0.8651], ["O", "8f", 0.2452, 0.4802, 0.5401]], "relaxed_in": "r²SCAN", "starting_structure": "a calculated one from the Materials Project"}, "ground_state": {"method": "r²SCAN", "program": "our DFT code", "energy_above_hull_meV_per_atom": 0, "magnetic_order_without_4f_moments": "none"}, "notes_on_the_results": {"notes": ["Charges from +2 to −2 were calculated, in a supercell of 144 atoms whose images lie 10.3 Å apart. There, at one mean-value k-point, away from Γ, VASP relaxed 13 defect structures with PBEsol, and then, with r²SCAN, the best at each charge that the defect held. A relaxation stops, often at its first step in the second functional, once it is predicted to gain under 4 meV more in the first or 8 meV in the second, and that gain is counted. One that runs out of steps may have up to 50 meV left. The size correction (after Kumagai and Oba) uses a static permittivity of 11.8 to 16.1 by axis. Of three sites it is on the one that is lowest at a charge of +2, by 0.65 and 0.79 eV in PBEsol. Its other charges were started only there, and on another site its levels may differ. Of the eight sites that O has, only three were calculated.", "Aligned by the mean electrostatic potential, HSE06's valence-band top lies 0.39 eV below r²SCAN's, and its conduction-band bottom 0.38 eV above r²SCAN's, whose gap is 3.05 eV with the supercell's settings. These values leave out spin–orbit coupling, which hardly changes the ground state's gap. The 4f electrons of Nd are held in the core, so any band edge, level or trapping that they would bring is left out. Unless it is said below, a deep level stays put while those edges move, so its depth changes by that edge's shift.", "At a charge of +2, one O atom nearby moves 2.5 Å, into the empty site (so that the vacancy is then on that atom's site), and then has 1 Mo at 1.73 Å and 1 Nd at 2.47 Å. At a charge of +1, with one unpaired electron and 80% of the atoms' spin on one Mo, one O atom nearby moves 2.6 Å, into the empty site (so that the vacancy is then on that atom's site), and then has 1 Mo at 1.73 Å and 1 Nd at 2.46 Å. At a charge of 0, one O atom nearby moves 2.6 Å, into the empty site (so that the vacancy is then on that atom's site), and then has 1 Mo at 1.79 Å and 1 Nd at 2.33 Å. At a charge of −1, with one unpaired electron and 77% of the atoms' spin on one Mo, one O atom nearby moves 2.7 Å, into the empty site (so that the vacancy is then on that atom's site), and then has 1 Mo at 1.80 Å and 1 Nd at 2.33 Å.", "At a charge of +1 the defect can capture a hole from the valence-band top, which frees 1.91 eV. The atoms then move, by 6.9 amu^½ Å in mass-weighted distance, and give 0.98 eV to phonons, so the emission peaks at 0.93 eV. Of that relaxation, 0.17 eV is the correction for the cell's size, mostly for the ions' polarisation beyond it. The motion and its forces are only those within the cell. By the forces that set off that motion, the phonons' mean energy is 71 meV, and so the Huang–Rhys factor is 14. That makes the band 0.62 eV wide at half its height in the cold, and 0.66 eV at 300 K. The two states' parabolas cross 0.22 eV up, which is the classical barrier to capture without light. Any error in HSE06's gap passes into these energies. Stiff modes rule the phonons' mean energy, and far softer ones the atoms' motion, so that Huang–Rhys factor can't be trusted. The hole is taken from its band's edge, though by this method it first traps itself in this crystal, by 0.63 eV, which would lower the zero-phonon line by as much. In our tests in GaN, this method's emission peaks were 0.15 to 0.9 eV too low.", "These numbers aren't settled, and are only for information. With the Fermi level at the valence-band top, the formation energy came out at 9.45 eV at a charge of −2.", "O₂ is taken as no richer than at 1000 K and 1 bar, and all else is at 0 K. With the Fermi level less than 1.53 eV above the valence-band top its energy is below zero, so it would form until it had pushed the Fermi level back.", "By this method, the last electron at a charge of −1 is bound hardly more deeply, if at all, than one that traps itself in the perfect crystal, which gains 0.88 eV with its self-interaction avoided. So it may belong or pass to the host, and that charge may not be stable. At a charge of +2, +1, 0 and −1 the vacancy has moved from the site that is named to a neighbouring one, which may be of another kind. Only the nearest neighbours are listed, so longer bonds may be left out. In such a compound of Mo and Tl, HSE06's gap may be too wide as well as too narrow, and the levels' depths err with it. The edges' error also passes into the formation energies of charged states, and of those with a shallow or localised carrier."]}, "run_times": {"this_property": ["Our DFT code, r²SCAN single point, 2 runs (48 atoms): 14 s (20 k-points) and 26 s (75 k-points) on 16 vCPUs (Intel Xeon).", "Our DFT code, HSE06 single point with band energies (48 atoms, 12 k-points, bands at 2 k-points): 4.5 min on 32 vCPUs (Intel Xeon).", "Our DFT code, r²SCAN single point with band energies (48 atoms, 45 k-points, bands at 4 k-points): 31 s on 16 vCPUs (Intel Xeon).", "Our DFT code, r²SCAN DFPT Γ-point phonons, permittivity and Born charges with their ground state (48 atoms, 20 k-points, 72-point k-mesh for the field's response in a reduced basis): 1.8 h on 16 vCPUs (Intel Xeon).", "pydefect, finite-size charge corrections, 17 runs: 2 to 5 s each on 4 vCPUs (Intel Xeon), summing to 47 s.", "Its runs, timed or not, include those on the perfect crystal, and any on an element, but not those behind its hull of competing phases."]}}